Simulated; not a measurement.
{"formula": "YbPd(CO3)2", "space_group": "P-1", "property": "relaxed structure and formation energy", "method": {"name": "r²SCAN", "program": "our DFT code", "known_error": "On oxides and halides in our tests, it missed measured formation enthalpies by 0.07 eV per atom and volumes by 1% on average. Its competing phases and elements may have used any of our builds. Put on one zero, their energies agreed within 0.13 meV per atom in nine of ten, but about one magnetic run in fifty ended in another state."}, "notes": ["DFT took every step of the relaxation. No distortion of lower symmetry was looked for, except any that an order of spins or orbitals brings, so the crystal may be unstable against one.", "The values with spin–orbit coupling rest on a further run, with no atom moved and the spins started along c. All the others leave it out. In our tests on six compounds, our DFT code and VASP differed by 0.01 eV per atom on average in the coupling's effect on the formation energy.", "The hull is built from a list of measured and predicted phases of these elements, in the same method. Most of those were relaxed by a learned potential and then loosely by DFT, which in a few left the potential's cell as it was.", "In our tests the cohesive energies of 22 transition metals missed by 0.4 eV per atom on average, and a compound carries its elements' errors in proportion.", "A label such as O1 counts that element's sites, in the structure's order.", "Our list of phases has no other structure of this formula, so none was compared.", "r²SCAN binds trivalent Yb too weakly, by about 0.6 eV for each Yb atom beyond its usual error, and divalent YbCl₂ by 0.4, in our tests against measurement. It also puts Yb's filled 4f levels too high, which narrows the gap of a compound of divalent Yb or closes it.", "r²SCAN can give a metal moments that are too large, or that the real one lacks, and can choose the wrong order."], "caution": "Some of these results are doubtful; see the notes after them.", "values": {"formation_energy_eV_per_atom": -1.734, "energy_above_hull_meV_per_atom": 48, "cohesive_energy_eV_per_atom": 5.57, "band_gap_eV": 0.0, "states_at_fermi_level_per_eV_per_atom": 0.5, "unenhanced_sommerfeld_coefficient_mJ_per_K2_per_mol_of_atoms": 1.18, "density_g_per_cm3": 5.51, "volume_Å3_per_atom": 12.04, "magnetic_order": "ferrimagnetic", "kind_of_order_is_decided_in_this_method": true, "net_moment_μB_per_formula_unit": 0.0, "formation_energy_with_spin_orbit_eV_per_atom": -1.724, "band_gap_with_spin_orbit_eV": 0.0, "states_at_fermi_level_with_spin_orbit_per_eV_per_atom": 0.93, "dimensions_of_bonding": 3, "is_polar": false, "nearest_neighbours_Å": {"C–O": 1.26, "Pd–O": 2.15, "Yb–O": 2.25}, "neighbours": {"Yb": "6 O (2 at 2.25, 2 at 2.29 and 2 at 2.33 Å) [YbO₆ octahedron, angles 81 to 99°]", "Pd": "4 O (2 at 2.15 and 2 at 2.17 Å) [PdO₄ square]", "C": "3 O (1 at 1.26 and 2 at 1.30 Å)", "O1": "1 C at 1.30 Å, 1 Pd at 2.17 Å and 1 Yb at 2.33 Å", "O2": "1 C at 1.30 Å, 1 Pd at 2.15 Å and 1 Yb at 2.29 Å", "O3": "1 C at 1.26 Å and 1 Yb at 2.25 Å"}, "shortest_distances_of_other_pairs_Å": {"Yb–Pd": 3.79}, "lowest_mixture_of_other_formulas": [{"formula": "CO2", "space_group": "Pa-3", "share_of_atoms": 0.45, "formation_energy_eV_per_atom": -1.365, "structure_is_from": "the Materials Project"}, {"formula": "Yb2O2(CO3)", "space_group": "Cmcm", "share_of_atoms": 0.4, "formation_energy_eV_per_atom": -2.774, "structure_is_by_analogy": true}, {"formula": "PdO", "space_group": "P4_2/mmc", "share_of_atoms": 0.1, "formation_energy_eV_per_atom": -0.586, "structure_is_from": "the Materials Project"}, {"formula": "Pd", "share_of_atoms": 0.05}], "energy_above_that_mixture_meV_per_atom": 48, "lower_form_from_a_second_start": {"space_group": "P-1", "cell": {"a": 4.056, "b": 4.846, "c": 6.722, "alpha": 95.56, "beta": 95.92, "gamma": 109.98}, "sites": [["Yb", "1a", 0, 0, 0], ["Pd", "1g", 0, 0.5, 0.5], ["C", "2i", 0.4948, 0.6262, 0.217], ["O", "2i", 0.178, 0.2614, 0.7036], ["O", "2i", 0.2795, 0.3864, 0.2666], ["O", "2i", 0.399, 0.7551, 0.0759]]}}, "structure": {"cell": {"a": 4.739, "b": 5.099, "c": 5.845, "alpha": 92.46, "beta": 107.32, "gamma": 114.46}, "sites": [["Yb", "1a", 0, 0, 0], ["Pd", "1g", 0, 0.5, 0.5], ["C", "2i", 0.4719, 0.6843, 0.2394], ["O", "2i", 0.247, 0.3019, 0.7569], ["O", "2i", 0.252, 0.4408, 0.2655], ["O", "2i", 0.4179, 0.9037, 0.2057]], "relaxed_in": "r²SCAN", "before_relaxation": {"source": "a calculated one from the Alexandria database", "space_group": "P-1", "cell": {"a": 4.574, "b": 5.202, "c": 5.887, "alpha": 94.53, "beta": 104.48, "gamma": 113.15}, "sites": [["Yb", "1a", 0, 0, 0], ["Pd", "1g", 0, 0.5, 0.5], ["C", "2i", 0.4838, 0.6742, 0.2453], ["O", "2i", 0.2189, 0.3149, 0.7399], ["O", "2i", 0.2595, 0.4383, 0.2783], ["O", "2i", 0.4281, 0.8824, 0.1892]]}}, "notes_on_the_results": {"notes": ["The states at the Fermi level are averaged over about 0.1 eV. Its bands overlap so little that this average may be what gives it most of them, so they and the Sommerfeld coefficient are only rough.", "Through its 6 O, Yb shares corners with 4 Pd and 6 C. Through its 4 O, Pd shares corners with 4 Yb and 4 C. Through its 3 O, C shares corners with 3 Yb and 2 Pd.", "Started from a learned potential's guess instead, DFT relaxes the crystal into another form, with space group P-1 and 12.23 Å³ per atom, which is 3 meV per atom lower. That form is ferrimagnetic, with moments of up to 0.57 μB within atomic spheres.", "Neighbours in that form: Yb has 8 O at 2.34 to 2.50 Å. Pd has 4 O (2 at 2.10 and 2 at 2.16 Å) [PdO₄ square, angles 87 to 93°]. C has 3 O (2 at 1.28 and 1 at 1.29 Å). O1 has 1 C at 1.28 Å, 1 Pd at 2.10 Å (C–O–Pd 117°) and 1 Yb at 2.50 Å. O2 has 1 C at 1.29 Å, 1 Pd at 2.16 Å and 1 Yb at 2.34 Å. O3 has 1 C at 1.28 Å and 2 Yb at 2.36 and 2.45 Å. The shortest Yb–Pd distance is 3.95 Å.", "The other values and the later notes are of the crystal, and not of that form.", "The formation energy is relative to fcc Yb, fcc Pd (ferromagnetic in r²SCAN, unlike the real metal; the moments lower that metal by about 10 meV per Pd atom), graphite and O₂ molecules.", "Any gap is under 0.05 eV, as the valence and conduction bands touch or nearly do.", "Spin–orbit coupling's change in the states at the Fermi level is so large that it may come from a sharp peak in the density of states, and is then unreliable.", "With an open 4f shell on Yb, the crystal may really have a gap: in our tests r²SCAN left none in NaYbS₂, to which HSE06 gave 2.2 eV."]}, "run_times": {"relaxation_and_ground_state": ["The learned potential PET-MAD, first guess at the structure, which DFT may not use (10 atoms): 13 s on 4 vCPUs (AMD EPYC).", "Our DFT code, r²SCAN single point, 4 runs (10 atoms): from 6 s (144 k-points, light settings) to 18 s (80 k-points, spin-polarised) on 4 vCPUs (AMD EPYC), summing to 43 s.", "Our DFT code, r²SCAN single point, 37 runs (spin-polarised): from 4 s (10 atoms, 168 k-points, light settings) to 2.0 min (20 atoms, 480 k-points) on 16 vCPUs, summing to 12 min.", "Our DFT code, r²SCAN relaxation, 8 runs (spin-polarised): from 21 s (20 atoms, 168 k-points, 6 steps) to 78 s (10 atoms, 960 k-points, 6 steps) on 16 vCPUs, summing to 5.2 min.", "Our DFT code, r²SCAN single point with band energies, 2 runs (10 atoms, 960 k-points, spin-polarised): 49 s (bands at 44 k-points) and 58 s (bands at 874 k-points) on 16 vCPUs (Intel Xeon).", "Our DFT code, r²SCAN single point with density of states (10 atoms, 180 k-points, 1,440-point k-mesh for the density of states, spin-polarised): 51 s on 16 vCPUs (AMD EPYC).", "Our DFT code, r²SCAN+SOC single point with density of states (10 atoms, 180 k-points, 1,440-point k-mesh for the density of states): 4.5 min on 16 vCPUs (AMD EPYC).", "Together these used 6.5 vCPU-hours."]}}